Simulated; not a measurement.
{"material": "Os(0001) on HfO₂(101) (tetragonal zirconia structure)", "family": "metal films on oxides and halides", "design": {"metal": "Os(0001)", "substrate": "t-HfO2(101)"}, "interface": "Os(0001) on HfO₂(101) (tetragonal zirconia structure)", "metal_structure": "hcp", "model": "A clean film on a clean face, at 0 K. It is strained to a common cell with at least six of its atoms to a layer, and never to a smaller one or a multiple of that, even where the two lattices match, so it usually meets the face at many different sites. The work of adhesion is the work to part them, or twice the metal's surface energy if that is less. The contact angle follows from it by the Young–Dupré equation.", "method": "r²SCAN+rVV10 with PAW at 450 eV, in the DFT code. The learned potential PET-MAD searched for the face's reconstruction and the film's placing, and DFT relaxed the lowest that it found, with the ceramic's lower half held and the film's outer layers rigid. There is no dipole correction. Each material's crystal and surface energy, and an insulator's band edges, were calculated once beforehand, and aren't among this design's timed runs.", "check_against_measurements": {"summary": "The work of adhesion was compared with published wetting, mostly read at second hand (Harding 1970, Ogino 1973, Li 1992, Gladkikh 2015, and others). Nearly all is of liquid drops, whose works were divided by 0.78, the median ratio of the liquids' measured tensions to the calculated surface energies. On 46 pairs, changes were 0.73 J/m² off, against 0.84 for predicting none, but changes of substrate alone were no better than predicting none, and Fe, Co and Ni on silica came out about 1 J/m² too low. So the least change is supported only for a change of metal. A single contact angle, fitted to all pairs, does better, at 0.60. Pairs that reacted in the laboratory were left out, though some are allowed here, such as Ti on MgO. The angle was not scored, and the height and the barrier are unchecked. Three pairs that were found later, on Y₂O₃ and BaTiO₃, were missed by 0.4 to 0.6 J/m², and leave those figures nearly as they are. Only 16 of the listed crystals were compared, so the rest are unchecked, as are films of Sb, Bi and compounds.", "properties": {"work of adhesion": {"bar": "missed, with an error in a change of 0.73 J/m² where at most 0.45 was allowed, and 73% of signs right where 80% were needed", "least_change_taken_as_resolved": "0.8 J/m²"}}, "failed": {"a work of adhesion's change between two substrates": "an error in a change of 0.68 J/m², against a bar of 0.45 and 0.60 for predicting no change"}}, "work_of_adhesion_J_per_m2": 1.5, "work_to_part_J_per_m2": 1.5, "work_to_part_before_sides_relax_J_per_m2": 2.02, "work_to_part_by_PET_MAD_J_per_m2": 1.07, "contact_angle_degrees": 126, "metal_surface_energy_J_per_m2": 3.64, "ceramic_surface_energy_mean_of_both_faces_J_per_m2": 1.57, "first_layer_above_highest_ceramic_atom_angstrom": 2.07, "first_layer_to_nearest_ceramic_atom": {"Os–O": {"least_angstrom": 2.09, "mean_angstrom": 2.68}, "Os–Hf": {"least_angstrom": 2.8, "mean_angstrom": 3.26}}, "area_angstrom2": 44.9, "film_principal_strains": [0.0047, -0.012], "angle_as_laid_between_film_shortest_in_plane_bond_and_face_shortest_repeat_degrees": 19.4, "k_mesh": [4, 4, 1], "electron_barrier_with_HSE06_edges_eV": 2.81, "ceramic_HSE06_gap_on_its_mesh_eV": 6.36, "barrier_range_over_the_middle_atoms_eV": 0.75, "barrier_definition": "The bulk's HSE06 conduction edge, lined up on the electrostatic potential at the slab's middle atoms, less the slab's r²SCAN+rVV10 Fermi level. The range is the span of those atoms' line-ups. That span is between single sites of a thin, relaxed slab, and isn't the mean's error. In 101 test designs the innermost atoms alone moved the mean by at most about 0.25 eV.", "bulk_HSE06_and_r2SCAN_edges_seconds_on_16_CPUs": 11, "structure_relaxed_by_PET_MAD": {"cell_angstrom": [[0.0, -7.137, 0.0], [6.285, -3.569, 0.0], [0.0, 0.0, 27.25]], "elements": ["O", "O", "O", "O", "Hf", "Hf", "Hf", "Hf", "O", "O", "O", "O", "O", "O", "O", "O", "Hf", "Hf", "Hf", "Hf", "O", "O", "O", "O", "O", "O", "O", "O", "Hf", "Hf", "Hf", "Hf", "O", "O", "O", "O", "Os", "Os", "Os", "Os", "Os", "Os", "Os", "Os", "Os", "Os", "Os", "Os", "Os", "Os", "Os", "Os", "Os", "Os", "Os", "Os", "Os", "Os", "Os", "Os", "Os", "Os", "Os", "Os"], "positions_angstrom": [[5.249, -5.54, 5.5], [5.249, -9.108, 5.5], [1.784, -7.182, 5.749], [1.784, -3.613, 5.749], [4.037, -7.074, 6.448], [4.037, -3.506, 6.448], [0.816, -5.418, 6.359], [0.816, -1.849, 6.359], [3.204, -5.347, 7.045], [3.204, -8.916, 7.045], [5.906, -7.262, 7.266], [5.906, -3.693, 7.266], [1.049, -5.47, 8.417], [1.049, -1.901, 8.417], [3.782, -7.137, 8.719], [3.782, -3.569, 8.719], [6.078, -7.137, 9.303], [6.078, -3.569, 9.303], [2.936, -5.353, 9.303], [2.936, -1.784, 9.303], [5.254, -5.383, 10.056], [5.194, -8.935, 9.75], [1.649, -7.274, 10.213], [1.669, -3.566, 10.216], [3.038, -5.398, 11.327], [3.19, -1.758, 11.504], [5.823, -7.308, 11.751], [5.768, -3.497, 11.728], [1.872, -7.197, 12.235], [1.775, -3.652, 12.245], [4.976, -5.404, 12.232], [4.953, -8.987, 12.537], [1.053, -5.469, 13.059], [0.892, -1.827, 12.675], [3.728, -6.85, 13.206], [3.586, -3.783, 13.205], [6.574, -6.862, 15.324], [7.448, -9.417, 15.225], [10.19, -9.995, 15.249], [8.355, -12.008, 15.324], [11.09, -12.496, 15.333], [9.338, -14.501, 15.25], [5.71, -11.486, 15.33], [11.374, -10.947, 17.417], [6.014, -9.931, 17.42], [8.686, -10.438, 17.365], [6.89, -12.487, 17.425], [9.577, -13.006, 17.417], [7.799, -7.905, 17.375], [10.472, -15.549, 17.382], [6.589, -6.881, 19.595], [7.487, -9.43, 19.595], [10.18, -9.94, 19.595], [8.384, -11.979, 19.595], [11.078, -12.489, 19.595], [9.282, -14.528, 19.595], [5.691, -11.469, 19.595], [11.377, -10.959, 21.75], [5.99, -9.94, 21.75], [8.684, -10.449, 21.75], [6.888, -12.489, 21.75], [9.582, -12.998, 21.75], [7.786, -7.9, 21.75], [10.48, -15.547, 21.75]]}, "structure_relaxed_by_DFT": {"cell_angstrom": [[0.0, -7.137, 0.0], [6.285, -3.569, 0.0], [0.0, 0.0, 27.25]], "elements": ["O", "O", "O", "O", "Hf", "Hf", "Hf", "Hf", "O", "O", "O", "O", "O", "O", "O", "O", "Hf", "Hf", "Hf", "Hf", "O", "O", "O", "O", "O", "O", "O", "O", "Hf", "Hf", "Hf", "Hf", "O", "O", "O", "O", "Os", "Os", "Os", "Os", "Os", "Os", "Os", "Os", "Os", "Os", "Os", "Os", "Os", "Os", "Os", "Os", "Os", "Os", "Os", "Os", "Os", "Os", "Os", "Os", "Os", "Os", "Os", "Os"], "positions_angstrom": [[5.249, -5.54, 5.5], [5.249, -9.108, 5.5], [1.784, -7.182, 5.749], [1.784, -3.613, 5.749], [4.037, -7.074, 6.448], [4.037, -3.506, 6.448], [0.816, -5.418, 6.359], [0.816, -1.849, 6.359], [3.204, -5.347, 7.045], [3.204, -8.916, 7.045], [5.906, -7.262, 7.266], [5.906, -3.693, 7.266], [1.049, -5.47, 8.417], [1.049, -1.901, 8.417], [3.782, -7.137, 8.719], [3.782, -3.569, 8.719], [6.078, -7.137, 9.303], [6.078, -3.569, 9.303], [2.936, -5.353, 9.303], [2.936, -1.784, 9.303], [5.246, -5.383, 10.009], [5.192, -8.934, 9.721], [1.653, -7.253, 10.187], [1.671, -3.583, 10.193], [3.05, -5.404, 11.312], [3.207, -1.749, 11.469], [5.81, -7.304, 11.73], [5.751, -3.501, 11.689], [1.884, -7.199, 12.208], [1.775, -3.66, 12.224], [4.978, -5.4, 12.227], [4.96, -8.991, 12.525], [1.042, -5.479, 13.024], [0.922, -1.828, 12.607], [3.713, -6.828, 13.193], [3.567, -3.802, 13.177], [6.572, -6.867, 15.295], [7.432, -9.438, 15.2], [10.211, -10.006, 15.231], [8.348, -12.014, 15.293], [11.098, -12.508, 15.317], [9.334, -14.493, 15.226], [5.705, -11.503, 15.295], [11.386, -10.964, 17.385], [5.991, -9.949, 17.39], [8.681, -10.45, 17.34], [6.884, -12.493, 17.372], [9.579, -13.001, 17.384], [7.793, -7.908, 17.355], [10.479, -15.556, 17.36], [6.588, -6.89, 19.519], [7.486, -9.439, 19.519], [10.18, -9.948, 19.519], [8.384, -11.988, 19.519], [11.078, -12.497, 19.519], [9.282, -14.537, 19.519], [5.69, -11.478, 19.519], [11.377, -10.968, 21.675], [5.99, -9.948, 21.675], [8.683, -10.458, 21.675], [6.888, -12.497, 21.675], [9.581, -13.007, 21.675], [7.785, -7.909, 21.675], [10.479, -15.556, 21.675]]}, "run_times": ["search of a film's placings with PET-MAD (64 atoms): 62 s on 16 vCPUs (Intel Xeon).", "r²SCAN+rVV10 relaxation of a slab, 5 runs (28 to 64 atoms): 36 to 521 s each on 16 vCPUs (AMD EPYC).", "r²SCAN+rVV10 levels of a slab (64 atoms): 41 s on 16 vCPUs (AMD EPYC)."]}